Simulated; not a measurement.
{"material": "amorphous Ge₂₉Sb₂₈S₄₃", "family": "infrared chalcogenide glasses", "design": {"base": "S", "second": "Ge", "second_percent": 29, "third": "Sb", "third_percent": 28, "fourth": null, "fourth_percent": 0}, "nominal_atomic_percent": {"Ge": 29.0, "S": 43.0, "Sb": 28.0}, "method": "One cell of this glass, which learned potentials quenched from the melt and DFT then relaxed. One cell's values scatter about the glass's. The melts were cooled under a load, which was chosen to bring six trial glasses near their measured densities. So fast a quench leaves more disorder than a real glass has, and the composition may really crystallise or unmix. VASP then calculated the cells in r²SCAN+rVV10 at one k-point, without spin. A cell counts as relaxed if no force is over 0.15 eV/Å. A learned potential proposes how the ions follow a strain or a field, and directions in which it slides are pinned. That can leave one cell's modulus a fifth too high. The moduli are Voigt's averages, an upper bound. Neighbours are counted within 0.4 Å of the sum of their covalent radii but not across four-membered rings, and their means are over the atoms. The mean bond length averages each kind of bond's median. The formation energy is from the elements' crystals and molecules, whose runs had their own cutoff and k-meshes, with no correction. The electrons' responses are plain r²SCAN's. The spectrum is of independent electrons on a finer mesh, with the empty bands raised by HSE06's shift. Tauc's line is fitted where α is 100,000 to 400,000 per cm. The index is at 1550 nm, from that spectrum alone. The index leaves out the defects' absorption, below the Tauc gap or under 0.25 eV in r²SCAN. A nearly gapless cell's index can be a fifth from the others'.", "check_against_measurements": {"summary": "Against measurements on chalcogenide films and glasses, this method's mean error, and its root-mean-square error in a change, were: density 3% low and 4% (32 cases, and 1 with no value); Young's modulus 14% low and 20% (32 cases); index 7% high and 11% (18 cases); dielectric constant κ 4% high and 24% (8 cases, and 2 with no value); Tauc gap 22% low and 29% (27 cases). Over amorphous materials of all sorts, they were 1% high and 2% for 50 bond lengths, and 1% high and 13% for 53 coordination numbers. Between like materials the Tauc gap did no better than predicting no change. There were too few cases to judge dielectric constant κ. No formation energy or thermal conductivity was compared.", "properties": {"density": {"bar": "met", "least_change_taken_as_resolved": "10%"}, "Young's modulus": {"bar": "missed, with an error in a change of 20%, against a bar of 13% and 44% for predicting no change", "least_change_taken_as_resolved": "22%"}, "refractive index": {"bar": "missed, with an error in a change of 11%, against a bar of 3.5% and 22% for predicting no change", "least_change_taken_as_resolved": "13%"}, "mean bond length": {"bar": "missed, with an error in a change of 2.7% among films, against a bar of 2% and 22% for predicting no change", "least_change_taken_as_resolved": "4%"}, "mean coordination number": {"bar": "missed, with an error in a change of 13% (15% among films), against a bar of 10% and 69% for predicting no change", "least_change_taken_as_resolved": "17%"}}, "failed": {"Tauc gap, between like materials": "an error in a change of 29%, against a bar of 9% and 24% for predicting no change"}}, "atoms_in_the_cell": {"Ge": 29, "S": 43, "Sb": 28}, "density_g_per_cm3": 4.334, "youngs_modulus_gpa": 31.007, "mean_coordination": 2.94, "mean_bond_length_angstrom": 2.497, "formation_energy_ev_per_atom": -0.111, "bulk_modulus_gpa": 21.186, "shear_modulus_gpa": 12.343, "failures": [], "structure_from_the_learned_potential": {"cubic_cell_side_angstrom": 13.848, "positions_angstrom": {"Ge": [[7.724, 9.368, 5.5], [7.053, 4.008, 4.006], [6.701, 2.57, 11.347], [4.309, 5.41, 10.591], [11.727, 3.465, 1.587], [11.769, 13.224, 9.37], [4.793, 11.472, 1.19], [4.942, 2.914, 1.455], [13.511, 7.893, 11.628], [9.772, 12.034, 8.408], [13.4, 5.061, 4.181], [6.623, 9.876, 0.427], [0.917, 13.645, 7.726], [7.176, 5.324, 8.472], [6.898, 7.417, 4.226], [10.341, 6.537, 10.578], [10.325, 8.293, 13.42], [3.6, 7.92, 2.315], [11.675, 2.99, 9.924], [7.344, 7.905, 1.703], [7.111, 1.793, 1.068], [5.198, 10.941, 3.675], [4.386, 1.683, 12.038], [4.36, 1.44, 8.545], [11.942, 8.231, 9.705], [11.818, 1.407, 2.986], [0.485, 5.18, 9.476], [1.338, 11.041, 1.783], [10.931, 5.298, 7.09]], "S": [[11.218, 10.822, 7.126], [13.37, 3.777, 6.029], [1.499, 12.028, 6.318], [4.681, 12.672, 5.069], [8.433, 13.26, 7.12], [5.402, 4.977, 2.337], [8.41, 5.78, 4.576], [1.446, 13.088, 9.806], [9.628, 7.769, 1.641], [6.754, 13.7, 2.112], [11.186, 13.237, 2.279], [2.352, 12.835, 2.551], [2.242, 5.333, 8.082], [12.352, 7.303, 13.524], [6.707, 4.866, 10.717], [8.846, 7.1, 12.141], [9.207, 6.449, 8.579], [1.108, 6.124, 11.382], [7.496, 10.886, 3.893], [2.331, 1.413, 7.003], [7.249, 1.538, 9.399], [10.534, 3.215, 8.058], [12.751, 6.419, 8.389], [3.72, 3.399, 13.529], [0.046, 3.019, 9.708], [5.028, 3.029, 6.979], [11.231, 1.014, 10.865], [4.683, 6.952, 12.846], [13.706, 13.608, 13.513], [1.455, 7.02, 1.765], [8.51, 3.068, 2.355], [0.586, 10.149, 3.684], [3.539, 2.936, 10.27], [10.888, 10.021, 3.743], [3.085, 9.771, 0.951], [11.421, 5.026, 3.186], [13.558, 7.145, 5.012], [11.125, 4.55, 11.476], [10.75, 1.705, 4.925], [13.73, 3.845, 0.611], [12.628, 0.388, 7.531], [0.168, 1.374, 3.467], [3.863, 1.936, 3.153]], "Sb": [[4.244, 11.467, 8.701], [10.348, 8.885, 5.876], [7.248, 12.464, 11.341], [6.563, 5.786, 0.217], [9.236, 13.529, 4.755], [5.978, 8.955, 11.844], [8.577, 10.224, 9.997], [1.462, 4.583, 2.351], [1.349, 0.859, 1.312], [10.519, 10.669, 12.245], [13.142, 11.267, 0.1], [11.748, 12.203, 4.607], [9.603, 4.162, 0.116], [3.429, 9.099, 4.8], [7.48, 2.882, 7.355], [4.572, 11.472, 11.599], [0.788, 9.878, 7.273], [2.758, 9.109, 9.173], [4.638, 6.558, 5.393], [13.675, 11.212, 9.791], [1.217, 10.056, 12.063], [6.488, 9.74, 7.862], [5.173, 7.191, 8.167], [1.985, 3.807, 6.166], [8.458, 11.785, 0.026], [8.751, 1.614, 12.847], [13.148, 8.248, 2.861], [5.846, 0.778, 4.242]]}}, "structure_relaxed_by_dft": {"cubic_cell_side_angstrom": 13.823, "positions_angstrom": {"Ge": [[7.721, 9.399, 5.518], [7.042, 4.011, 3.925], [6.721, 2.51, 11.219], [4.368, 5.488, 10.672], [11.718, 3.402, 1.515], [11.504, 13.25, 9.807], [4.803, 11.582, 1.121], [4.921, 2.921, 1.417], [13.472, 7.86, 11.595], [9.552, 12.274, 8.419], [13.363, 5.003, 4.153], [6.684, 9.961, 0.425], [0.745, 13.585, 7.863], [7.121, 5.31, 8.355], [6.978, 7.405, 4.24], [10.294, 6.661, 10.511], [10.356, 8.438, 13.368], [3.673, 7.86, 2.258], [11.608, 3.127, 9.992], [7.388, 7.988, 1.703], [7.032, 1.717, 1.025], [5.245, 10.976, 3.614], [4.41, 1.627, 11.964], [4.319, 1.223, 8.495], [11.969, 8.274, 9.607], [11.836, 1.357, 2.95], [0.511, 5.153, 9.419], [1.424, 11.002, 1.805], [10.918, 5.236, 7.071]], "S": [[11.104, 11.014, 7.216], [13.319, 3.716, 6.009], [1.252, 11.93, 6.446], [4.664, 12.612, 5.12], [8.128, 13.113, 6.861], [5.418, 4.998, 2.251], [8.47, 5.73, 4.496], [1.452, 13.068, 9.906], [9.676, 7.833, 1.632], [6.625, 13.647, 2.139], [11.322, 13.119, 2.281], [2.391, 12.842, 2.558], [2.288, 5.194, 8.039], [12.301, 7.273, 13.478], [6.749, 4.804, 10.634], [8.842, 7.224, 12.121], [9.198, 6.434, 8.509], [1.138, 6.144, 11.31], [7.554, 10.861, 3.835], [2.216, 1.271, 6.959], [7.242, 1.42, 9.274], [10.465, 3.183, 8.125], [12.774, 6.398, 8.349], [3.791, 3.437, 13.399], [0.0, 3.025, 9.702], [5.01, 2.729, 6.797], [11.261, 1.334, 11.203], [4.722, 6.999, 12.768], [13.707, 13.445, 13.459], [1.462, 7.019, 1.737], [8.49, 2.954, 2.325], [0.641, 10.119, 3.719], [3.564, 2.779, 10.154], [10.976, 9.985, 3.878], [3.162, 9.735, 0.953], [11.395, 4.947, 3.136], [13.522, 7.079, 4.989], [11.082, 4.731, 11.472], [10.814, 1.634, 4.926], [13.665, 3.894, 0.495], [12.432, 0.321, 7.814], [0.232, 1.502, 3.357], [3.792, 2.013, 3.131]], "Sb": [[4.182, 11.411, 8.55], [10.355, 8.975, 6.055], [7.237, 12.37, 11.337], [6.61, 5.869, 0.169], [9.177, 13.468, 4.64], [6.087, 9.029, 11.758], [8.683, 10.197, 9.97], [1.413, 4.561, 2.262], [1.376, 0.808, 1.208], [10.656, 10.855, 12.129], [13.147, 11.117, 0.215], [11.747, 12.23, 4.748], [9.533, 4.082, 0.13], [3.545, 9.106, 4.737], [7.461, 2.808, 7.275], [4.508, 11.435, 11.498], [0.498, 9.807, 7.476], [2.733, 9.009, 9.064], [4.694, 6.559, 5.385], [13.604, 11.207, 9.984], [1.259, 9.956, 12.079], [6.493, 9.71, 7.917], [5.006, 7.248, 8.177], [1.958, 3.637, 6.155], [8.556, 11.835, 0.069], [8.77, 1.537, 12.795], [13.11, 8.267, 2.872], [5.741, 0.825, 4.293]]}}, "run_times": ["melt and quench on a learned NEP in LAMMPS, and an anneal on PET-MAD-S 1.6, 6 runs (100 atoms): 987 to 1,430 s each on 4 vCPUs (AMD EPYC).", "r²SCAN+rVV10 relaxation in VASP, 6 runs (100 atoms): 341 to 1,023 s each on 16 vCPUs (AMD EPYC, Intel Xeon).", "r²SCAN response to a field in VASP, with no result: 81 s on 16 vCPUs (Intel Xeon).", "r²SCAN+rVV10 elastic constants in VASP, 6 runs (100 atoms): 966 to 1,294 s each on 16 vCPUs (AMD EPYC, Intel Xeon).", "HSE06 levels in VASP, 4 runs (100 atoms): 162 to 192 s each on 16 vCPUs (AMD EPYC).", "r²SCAN optical spectrum in VASP, 4 runs (100 atoms): 422 to 1,132 s each on 16 vCPUs (AMD EPYC, Intel Xeon).", "r²SCAN response to a field in VASP, 3 runs (100 atoms): 2,100 to 3,566 s each on 16 vCPUs (AMD EPYC).", "r²SCAN+rVV10 force constants in VASP, 3 runs (100 atoms): 623 to 1,648 s each on 16 vCPUs (AMD EPYC)."]}